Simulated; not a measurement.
{"formula": "La2NI2F", "space_group": "Ibam", "property": "refractive index and optical absorption", "method": {"name": "r²SCAN+rVV10 by independent particles, moved to HSE06's gap, without excitons, local fields, phonons or spin–orbit coupling", "program": "dft", "known_error": "In our tests on 54 crystals with direct gaps over 1.2 eV, it missed the refractive index measured below the gap by 3% on average, while Abbe numbers were about a quarter too high, and absorption near the edge was often only half the measured."}, "notes": ["Local fields would lower the index and the absorption most for light polarised perpendicular to its layers. In our tests on four layered semiconductors, that index less the one within the layers was 0.2 to 0.6 too high, so a large birefringence may be half the real one, and a small one many times too small or of the wrong sign. If p, d or f levels of I form a band edge, spin–orbit coupling mixes them, which can brighten a weak or forbidden transition, though not one that parity forbids, and can shrink the spread between polarisations. r²SCAN+rVV10 misplaces the f levels of La, so the transitions from or to them are unreliable.", "The onsets share the error of HSE06's gap. In our tests on 150 semiconductors to which it gave 1 to 4 eV, HSE06 missed the measured gap by 0.3 eV on average, and was up to about 1 eV too narrow in ionic ones.", "The remaining notes are on the crystal's structure and ground state.", "The gap of a halide in r²SCAN+rVV10 is typically 25 to 35% too narrow, by our tests.", "With spin–orbit coupling a gap in r²SCAN+rVV10 is usually too narrow, so it needn't be nearer the real one than the gap without."], "caution": "Some of these results are doubtful; see the notes after them.", "values": {"refractive_index_at_long_wavelengths": 2.19, "electronic_permittivity": 4.79, "refractive_index_at_589_nm": 2.27, "refractive_index_at_589_nm_by_polarisation": {"along a": 2.26, "along b": 2.22, "along c": 2.32}, "birefringence_at_long_wavelengths": 0.09, "birefringence_at_589_nm": 0.1, "abbe_number": 20, "onset_of_direct_absorption_at_1_per_μm_eV": 4.34, "onset_above_band_gap_eV": 0.67, "onset_of_direct_absorption_at_10_per_μm_eV": 4.57, "direct_absorption_at_589_nm_per_μm": 0, "efficiency_of_an_ideal_solar_cell_0.5_μm_thick_by_direct_absorption_percent": 0.0}, "structure": {"cell": {"a": 6.004, "b": 17.929, "c": 5.967}, "sites": [["La", "8j", 0.2168, 0.0688, 0], ["N", "4a", 0, 0, 0.25], ["I", "8j", 0.2403, 0.3313, 0], ["F", "4b", 0.5, 0, 0.25]], "relaxed_in": "r²SCAN+rVV10", "starting_structure": "a calculated one from the Alexandria database"}, "ground_state": {"method": "r²SCAN+rVV10", "program": "dft", "energy_above_hull_meV_per_atom": 0, "magnetic_order": "none"}, "notes_on_the_results": {"notes": ["Every transition is moved up by 0.65 eV, which makes the least direct gap 3.67 eV, as in HSE06. That is also its band gap.", "The transition across r²SCAN+rVV10's least direct gap, at Γ, is forbidden or nearly so: its Kane energy 2|p|²/m is under 0.01 eV. The first transition at that point whose mean Kane energy is 1 eV or more lies 1.33 eV higher.", "Direct absorption that is under 1 per μm, but can still matter in a thick piece, begins at the least direct gap of 3.67 eV.", "Some polarisation reaches 1 per μm at 4.28 eV, and at 4.38 eV all of them do, a spread of 0.10 eV. By axis, it is first reached at 4.28 eV along a, 4.38 eV along b and 4.37 eV along c.", "Up to 11 eV, the mean ε₂, smoothed by 0.1 eV, has a peak of 7.5 at 5.9 eV.", "Spin–orbit coupling, which is left out, narrows the least direct gap by 0.19 eV, and may move the onsets by as much."]}, "run_times": {"this_property": ["HSE06 single point with band energies (12 atoms, 32 k-points, bands at 3 k-points): 20 s on 16 vCPUs (AMD EPYC).", "r²SCAN+rVV10 single point with independent-particle optics (12 atoms, 64 k-points, 174 bands, k·p interpolation between the k-points): 2.3 min on 4 vCPUs (AMD EPYC).", "r²SCAN+rVV10 single point with independent-particle optics (12 atoms, 64 k-points, 1 k-point for the optics, 74 empty bands): 44 s on 4 vCPUs (AMD EPYC).", "Together these used 18 vCPU-minutes."]}}